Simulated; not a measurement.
{"formula": "MgNb4Se8", "space_group": "C2/m", "property": "relaxed structure and formation energy", "method": {"name": "r²SCAN", "program": "dft", "known_error": "On compounds other than oxides and halides in our tests, it missed measured formation enthalpies by 0.06 eV per atom and volumes by 1.6% on average. Its competing phases and elements may have used any of our builds. Put on one zero, their energies agreed within 0.13 meV per atom in nine of ten, but about one magnetic run in fifty ended in another state."}, "notes": ["A learned potential took the relaxation's first steps, and DFT finished it. No distortion of lower symmetry was looked for, except any that an order of spins or orbitals brings, so the crystal may be unstable against one.", "The hull is built from a list of measured and predicted phases of these elements, in the same method. Most of those were relaxed by a learned potential and then loosely by DFT, which in a few left the potential's cell as it was.", "In our tests the cohesive energies of 22 transition metals missed by 0.4 eV per atom on average, and a compound carries its elements' errors in proportion.", "A label such as Nb1 counts that element's sites, in the structure's order.", "The formation energy is relative to hcp Mg, bcc Nb and trigonal Se.", "Our list of phases has no other structure of this formula, so none was compared.", "r²SCAN can give a metal moments that are too large, or that the real one lacks, and can choose the wrong order."], "caution": "Some of these results are doubtful; see the notes after them.", "structure": {"cell": {"a": 12.346, "b": 7.238, "c": 8.698, "beta": 131.65}, "sites": [["Mg", "2a", 0, 0, 0], ["Nb", "4h", 0, 0.2988, 0.5], ["Nb", "4i", 0.2798, 0, 0.5087], ["Se", "4i", 0.011, 0, 0.7053], ["Se", "4i", 0.4461, 0, 0.2111], ["Se", "8j", 0.2174, 0.2538, 0.2535]], "relaxed_in": "r²SCAN", "before_relaxation": {"source": "a calculated one from the Alexandria database", "space_group": "C2/m", "cell": {"a": 12.295, "b": 7.223, "c": 8.744, "beta": 131.29}, "sites": [["Mg", "2a", 0, 0, 0], ["Nb", "4h", 0, 0.2976, 0.5], ["Nb", "4i", 0.2742, 0, 0.5054], ["Se", "4i", 0.0158, 0, 0.7088], ["Se", "4i", 0.4486, 0, 0.2138], ["Se", "8j", 0.2167, 0.2547, 0.2505]]}}, "values": {"formation_energy_eV_per_atom": -1.051, "energy_above_hull_meV_per_atom": 58, "cohesive_energy_eV_per_atom": 4.72, "band_gap_eV": 0.0, "states_at_fermi_level_per_eV_per_atom": 0.04, "unenhanced_sommerfeld_coefficient_mJ_per_K2_per_mol_of_atoms": 0.09, "density_g_per_cm3": 5.88, "volume_Å3_per_atom": 22.34, "magnetic_order": "antiferromagnetic", "kind_of_order_is_decided_in_this_method": true, "net_moment_μB_per_formula_unit": 0.0, "dimensions_of_bonding": 3, "is_polar": false, "nearest_neighbours_Å": {"Nb–Se": 2.54, "Mg–Se": 2.66}, "neighbours": {"Mg": "6 Se (2 at 2.66 and 4 at 2.75 Å) [MgSe₆ octahedron, angles 83 to 97°]", "Nb1": "6 Se (2 at 2.58, 2 at 2.64 and 2 at 2.75 Å) and 3 Nb (1 at 2.91 and 2 at 3.13 Å) [NbSe₆ octahedron, angles 76 to 111°]", "Nb2": "6 Se at 2.54 to 2.73 Å and 2 Nb at 3.13 Å [NbSe₆ octahedron, angles 82 to 106°]", "Se1": "1 Mg at 2.66 Å and 3 Nb (1 at 2.73 and 2 at 2.75 Å)", "Se2": "3 Nb (1 at 2.54 and 2 at 2.58 Å)", "Se3": "3 Nb (1 at 2.57, 1 at 2.64 and 1 at 2.71 Å) and 1 Mg at 2.75 Å"}, "shortest_distances_of_other_pairs_Å": {"Mg–Nb": 3.35}, "lowest_mixture_of_other_formulas": [{"formula": "MgNb3Se6", "space_group": "P6_322", "share_of_atoms": 0.769, "formation_energy_eV_per_atom": -1.14, "structure_is_by_analogy": true}, {"formula": "NbSe2", "space_group": "P6_3/mmc", "share_of_atoms": 0.231, "formation_energy_eV_per_atom": -1.006, "structure_is_from": "the Materials Project"}], "energy_above_that_mixture_meV_per_atom": 58}, "notes_on_the_results": {"notes": ["The states at the Fermi level are averaged over about 0.1 eV. Its bands overlap so little that this average may be what gives it most of them, so they and the Sommerfeld coefficient are only rough.", "Through its 6 Se, Mg shares faces with 2 Nb, and corners with 12 Nb. Through its 6 Se, Nb1 shares edges with 6 Nb, and corners with 4 Mg. Through its 6 Se, Nb2 shares a face with 1 Mg, edges with 6 Nb, and corners with 2 Mg.", "Any gap is under 0.05 eV, as the valence and conduction bands touch or nearly do. They are at most 0.01 eV apart.", "Its bands, in r²SCAN, touch or overlap only slightly, and that functional can close a real gap."]}, "run_times": {"relaxation_and_ground_state": ["The learned potential PET-MAD, first guess at the structure, which DFT may not use (13 atoms): 12 s on 4 vCPUs (Intel Xeon).", "r²SCAN single point, 2 runs (13 atoms): 28 s (5×5×5 k-mesh, light settings) and 53 s (32 k-points, spin-polarised) on 4 vCPUs (Intel Xeon).", "r²SCAN single point, 27 runs (spin-polarised): from 10 s (13 atoms, 5×5×5 k-mesh, light settings) to 56 s (26 atoms, 64 k-points, light settings) on 16 vCPUs, summing to 9.0 min.", "r²SCAN relaxation, 2 runs (spin-polarised): 29 s (13 atoms, 135 k-points, 7 steps) and 2.0 min (26 atoms, 75 k-points, 5 steps) on 16 vCPUs.", "r²SCAN single point with band energies, 2 runs (26 atoms, 180 k-points, spin-polarised): 63 s (bands at 24 k-points) and 2.0 min (bands at 149 k-points) on 16 vCPUs (AMD EPYC).", "Together these used 4.0 vCPU-hours."]}}